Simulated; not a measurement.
{"formula": "LaPdSi3", "space_group": "P2/m", "property": "Bader charges", "method": {"name": "r²SCAN, with Bader's analysis of the density", "program": "our DFT code", "known_error": "In our tests on over 100 crystals, our DFT code's and VASP's mean charges of an element differed by 0.01 e in the median, and by about 0.3 e at most, in perchlorates, where our DFT code's match a calculation with all the electrons."}, "notes": ["Sites are numbered by element in the order of the structure's list, and are given only where an element's atoms differ by 0.05 e or more.", "A Bader charge is not an oxidation state: in a salt it's usually smaller, and in an alloy it also counts how the atoms share the space.", "Our own script averages the atoms' charges, and gives any maximum of the density on a bond between two like atoms of a non-metal or metalloid to those atoms.", "Electrons between the atoms, as in an electride, count as an atom's unless the density has a maximum there."], "caution": "The crystal's structure or ground state is in some doubt; see the notes after the results.", "structure": {"cell": {"a": 4.191, "b": 4.193, "c": 11.218, "beta": 100.68}, "sites": [["La", "2m", 0.1694, 0, 0.3357], ["Pd", "2n", 0.4179, 0.5, 0.7841], ["Si", "2m", 0.3753, 0, 0.8968], ["Si", "2n", 0.033, 0.5, 0.1057], ["Si", "2n", 0.2793, 0.5, 0.5591]], "relaxed_in": "r²SCAN", "starting_structure": "a calculated one from the Alexandria database"}, "values": {"mean_charges_e": {"La": 1.51, "Pd": -1.09, "Si": -0.14}, "charges_of_unlike_sites_e": {"Si1": 0.09, "Si2": 0.19, "Si3": -0.69}, "mean_basin_volumes_Å3": {"La": 21.0, "Pd": 20.3, "Si": 18.5}}, "ground_state": {"method": "r²SCAN", "program": "our DFT code", "energy_above_hull_meV_per_atom": 64, "magnetic_order": "none"}, "notes_on_the_results": {"notes": ["The remaining notes are on the crystal's structure and ground state.", "Another structure of this formula, one from OQMD in space group I4mm, lies 58 meV per atom below the crystal."]}, "run_times": {"this_property": ["Our DFT code, r²SCAN single point with Bader charges (10 atoms, 480 k-points): 16 s on 16 vCPUs (Intel Xeon)."]}}